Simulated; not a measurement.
{"formula": "Sn3Sb4", "space_group": "R-3m", "property": "Mössbauer parameters", "of": {"nucleus": "119Sn"}, "method": {"name": "r²SCAN+rVV10", "program": "dft", "known_error": "In our tests its isomer shifts missed 27 measured ones by 0.12 mm/s on average, and its splittings were typically a quarter off, and too large for tin(II)."}, "notes": ["The parameters are for atoms at rest. Velocities are for the γ ray of 23.87 keV. The splitting has the sign of eQVzz, for the excited level's tabulated quadrupole moment Q of −132 mb (Stone, IAEA, INDC(NDS)-0833, 2021). A site's number counts its element's sites in the structure's order.", "The isomer shift is against CaSnO₃ or SnO₂, from the density at the nucleus by a straight line that is fitted to the measured shifts of 27 sites. How well it ranks similar crystals hasn't been tested.", "Spin–orbit coupling is left out, which can move the gradients at and beside Sn and Sb. In our tests it moved some heavy elements' by next to nothing, and Bi's in Bi₂Se₃ by over half."], "caution": "Some of these results are doubtful; see the notes after them.", "values": {"sites": {"Sn1": {"isomer_shift_mm_per_s": 2.7, "quadrupole_splitting_mm_per_s": 0.17, "Vzz_1e21_V_per_m2": -2.06, "asymmetry": 0, "Vzz_axis": "along c"}, "Sn2": {"isomer_shift_mm_per_s": 2.61, "quadrupole_splitting_mm_per_s": 0.2, "Vzz_1e21_V_per_m2": -2.44, "asymmetry": 0, "Vzz_axis": "along c"}, "Sn3": {"isomer_shift_mm_per_s": 2.94, "quadrupole_splitting_mm_per_s": null}}, "mean_isomer_shift_mm_per_s": 2.75}, "structure": {"cell": {"a": 4.355, "c": 74.679}, "sites": [["Sn", "6c", 0, 0, 0.1048], ["Sn", "6c", 0, 0, 0.32], ["Sn", "6c", 0, 0, 0.3925], ["Sb", "6c", 0, 0, 0.0347], ["Sb", "6c", 0, 0, 0.1805], ["Sb", "6c", 0, 0, 0.2499], ["Sb", "6c", 0, 0, 0.4651]], "relaxed_in": "r²SCAN+rVV10", "starting_structure": "a calculated one, made by putting other elements into a structure from the Materials Project or the Crystallography Open Database and relaxing it with the learned potential PET-OMat"}, "ground_state": {"method": "r²SCAN+rVV10", "program": "dft", "energy_above_hull_meV_per_atom": 19, "magnetic_order": "none"}, "notes_on_the_results": {"notes": ["At Sn1, a coarser mesh of k-points changes the quadrupole splitting by 0.01 mm/s.", "At Sn2, a coarser mesh of k-points changes the quadrupole splitting by 0.02 mm/s.", "At Sn3 the calculation gives a quadrupole splitting of +0.02 mm/s, from Vzz = −0.20 along c and η = 0 (a coarser mesh of k-points changes it by 0.04 mm/s), with Vzz in 10²¹ V/m². The mesh changes the quadrupole splitting by more than its size, so it isn't given as a value.", "By Löwdin's projections, Sn1's valence shell holds 1.66 s and 2.32 p electrons, of which the p orbital along the axis of Vzz holds 0.80 electrons, and the two across it 0.76 each on average; Sn2's valence shell holds 1.60 s and 2.36 p electrons, of which the p orbital along the axis of Vzz holds 0.81 electrons, and the two across it 0.77 each on average; Sn3's valence shell holds 1.72 s and 2.19 p electrons, of which the p orbital along the axis of Vzz holds 0.73 electrons, and the two across it 0.73 each on average. These counts move charge from anions to cations, so they compare only between sites with like neighbours, and to about 0.03 electron. In our tests an imbalance of under 0.2 electron followed the gradient poorly. In a few test crystals an s electron was worth about +3.6 mm/s of shift, and a p electron −0.4."]}, "run_times": {"this_property": ["r²SCAN+rVV10 single point with electric field gradients, 2 runs (14 atoms): 15 s (289 k-points) and 16 s (529 k-points) on 16 vCPUs (AMD EPYC).", "r²SCAN+rVV10 single point (14 atoms, 289 k-points): 21 s on 16 vCPUs (AMD EPYC).", "Together these used 14 vCPU-minutes."]}}